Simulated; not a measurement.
{"series": "Nb on Al's site in Al2O3, at each charge, as a scatterer of heat", "what_changes": "the charge", "about": "These values are gathered from the members' own records, and the series may have further members that aren't given here. A pair of members is compared in the methods that have both. The methods disagree on it if two put it in opposite orders, each by more than any stated margin, and it's otherwise too close to tell if one is within that margin. Signs are counted likewise. A percentage is null where the mean size is within the margin. Agreement between methods doesn't show that they're right.", "quantities": [{"quantity": "the thermal resistivity that 1e20 defects per cm³ add at 300 K, in m K/kW", "methods_and_checks": ["Each value is from VASP's force constants in that method, our T-matrix for one defect, and phono3py's Boltzmann equation, with our own sum over the three lowest branches. HSE06 and PBEsol take part of their force constants from r²SCAN, so the three aren't independent. Scattering by free carriers is left out, and for dopants that give them the measured added resistivity is typically four times r²SCAN's. For other impurities r²SCAN's is typically off by a factor of 1.6, either way. Both missed our pass mark of 1.5. Defects nearly always lower the conductivity, so the tally of signs says little here."], "members": [{"member": "a charge of +2", "r²SCAN": 10.3, "HSE06": 10.2, "PBEsol": 10.8}, {"member": "a charge of −1", "r²SCAN": 10.1, "HSE06": 9.85, "PBEsol": 10.9}], "agreement": {"all methods": {"on_each_member's_sign": {"agree": 2, "disagree": 0}, "on_each_pair's_order": {"agree": 0, "disagree": 1}}, "HSE06 against r²SCAN": {"on_each_member's_sign": {"agree": 2, "disagree": 0}, "on_each_pair's_order": {"agree": 1, "disagree": 0}, "mean_difference": -0.175, "mean_absolute_difference_as_percent_of_the_mean_size": 1.7, "mean_absolute_difference_in_changes_between_members_as_percent_of_their_mean_size": 75.0}, "PBEsol against r²SCAN": {"on_each_member's_sign": {"agree": 2, "disagree": 0}, "on_each_pair's_order": {"agree": 0, "disagree": 1}, "mean_difference": 0.65, "mean_absolute_difference_as_percent_of_the_mean_size": 6.4, "mean_absolute_difference_in_changes_between_members_as_percent_of_their_mean_size": 150.0}}}, {"quantity": "the fall in the conductivity, as a mean over directions, at 300 K with 1e20 defects per cm³, in per cent", "methods_and_checks": ["Each value is from VASP's force constants in that method, our T-matrix for one defect, and phono3py's Boltzmann equation, with our own sum over the three lowest branches. HSE06 and PBEsol take part of their force constants from r²SCAN, so the three aren't independent. Scattering by free carriers is left out, and for dopants that give them the measured added resistivity is typically four times r²SCAN's. For other impurities r²SCAN's is typically off by a factor of 1.6, either way. Both missed our pass mark of 1.5. Defects nearly always lower the conductivity, so the tally of signs says little here."], "members": [{"member": "a charge of +2", "r²SCAN": 28.5, "HSE06": 27.2, "PBEsol": 27.9}, {"member": "a charge of −1", "r²SCAN": 28.1, "HSE06": 26.5, "PBEsol": 28.2}], "agreement": {"margin": 1.0, "all methods": {"on_each_member's_sign": {"agree": 2, "disagree": 0}, "on_each_pair's_order": {"agree": 0, "disagree": 0, "too_close_to_tell": 1}}, "HSE06 against r²SCAN": {"on_each_member's_sign": {"agree": 2, "disagree": 0}, "on_each_pair's_order": {"agree": 0, "disagree": 0, "too_close_to_tell": 1}, "mean_difference": -1.45, "mean_absolute_difference_as_percent_of_the_mean_size": 5.1, "mean_absolute_difference_in_changes_between_members_as_percent_of_their_mean_size": null}, "PBEsol against r²SCAN": {"on_each_member's_sign": {"agree": 2, "disagree": 0}, "on_each_pair's_order": {"agree": 0, "disagree": 0, "too_close_to_tell": 1}, "mean_difference": -0.25, "mean_absolute_difference_as_percent_of_the_mean_size": 1.2, "mean_absolute_difference_in_changes_between_members_as_percent_of_their_mean_size": null}}}, {"quantity": "the guest's mean stiffness against being moved alone, as a change in per cent from that of the atom that it replaces", "methods_and_checks": ["Each value is from VASP's force constants in that method, our T-matrix for one defect, and phono3py's Boltzmann equation, with our own sum over the three lowest branches. HSE06 and PBEsol take part of their force constants from r²SCAN, so the three aren't independent. Scattering by free carriers is left out, and for dopants that give them the measured added resistivity is typically four times r²SCAN's. For other impurities r²SCAN's is typically off by a factor of 1.6, either way. Both missed our pass mark of 1.5."], "members": [{"member": "a charge of +2", "r²SCAN": 66.0, "HSE06": 73.0, "PBEsol": 67.0}, {"member": "a charge of −1", "r²SCAN": 32.0, "HSE06": 36.0, "PBEsol": 34.0}], "agreement": {"margin": 2.0, "all methods": {"on_each_member's_sign": {"agree": 2, "disagree": 0}, "on_each_pair's_order": {"agree": 1, "disagree": 0}}, "HSE06 against r²SCAN": {"on_each_member's_sign": {"agree": 2, "disagree": 0}, "on_each_pair's_order": {"agree": 1, "disagree": 0}, "mean_difference": 5.5, "mean_absolute_difference_as_percent_of_the_mean_size": 11.2, "mean_absolute_difference_in_changes_between_members_as_percent_of_their_mean_size": 8.8}, "PBEsol against r²SCAN": {"on_each_member's_sign": {"agree": 2, "disagree": 0}, "on_each_pair's_order": {"agree": 1, "disagree": 0}, "mean_difference": 1.5, "mean_absolute_difference_as_percent_of_the_mean_size": 3.1, "mean_absolute_difference_in_changes_between_members_as_percent_of_their_mean_size": 2.9}}}]}